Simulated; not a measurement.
{"step": "cyclo[CH(SiCl2)CHCHCHCH]* → cyclo[CH(SiCl)CHCHCHCH]* + Cl*", "face": "δ-Ni₂Si(100)", "about": "Part of a network of reactions for the thermal atomic layer deposition of Ni2Si on itself. The slab was cut from the crystal at rev-vdW-DF2's lattice (a = 5.016, b = 3.715, c = 7.040 Å), and is 6.9 Å thick, with its lowest 44% of atoms held and Ni outermost. In rev-vdW-DF2 it had the lowest surface energy, by only 1 to 3%, of 57 endings of 9 low-index faces that aren't polar, each in its smallest cell, at chemical potentials midway between those of the film's equilibria with its two neighbouring solids. In rev-vdW-DF2's tests of this slab with Cl, CO and an adatom, a finer k-mesh than the energies' moved an energy of adsorption by up to 0.007 eV (0.5%), a wider cell (where the site was the same) by 0.009 eV (0.7%), and more held layers by 0.07 eV (5.0%), where the percentages are of those energies' mean size. The film is taken to be this form of the crystal, though it may grow in another, or be amorphous.", "method": "Plane-wave PAW DFT in our DFT code. rev-vdW-DF2 made the structures and vibrations, from starts that learned potentials proposed, and r²SCAN+rVV10, optB88-vdW and RPBE are single points on those structures. optB88-vdW is close kin to rev-vdW-DF2, so their agreement shows little, and RPBE has no dispersion, so it binds large fragments too weakly. A star marks what is adsorbed. Each fragment is alone in its cell on a clean face, where a film that grows is crowded and rough. Energies are electronic, with no zero-point energy unless they say so. The slab is Ni48Si24, with its lowest 32 atoms held, in a cell of 1.05 nm² by 22.5 Å, with a dipole correction. Its k-mesh is 2×2 shifted for structures and 3×3 for energies, which are extrapolated from a Gaussian smearing of 0.2 eV. Each energy had a search for lower electronic states. rev-vdW-DF2's also tested for a magnet, and the other methods have spin only where it found one. Wavenumbers are with the slab held still, so by the reduced mass the stretch of a bond to one of its atoms is too low, by up to about half where that atom is much the lighter. Reactants and products are each at their lowest found, and apart, from runs that aren't among those timed here. Atoms count as bonded within 1.22 times the sum of their covalent radii plus 0.1 Å, and hollows of different stacking aren't told apart.", "search": "The learned potential PET-MAD began 18 scans and 40 guesses with the bonds half made, and refined the lowest, which it also tried at 24 other places. Another learned potential climbed from 32 copies of the lowest tops. DFT tried 2 of the lowest paths, and a lower one may exist. Moves between sites and conformers are taken to be faster than the step. One calculator jumped between all these structures, which is the likely cause of any warning on its trajectory's energy.", "known_errors": ["Against 15 barriers of small molecules on Ru, Rh, Ir and NiAl, derived from measurements (three are those of functionals that match molecular beams, one of them RPBE), the mean absolute error was 0.41 eV (46% of the mean size) in rev-vdW-DF2, 0.50 (55%) in r²SCAN+rVV10, 0.35 (39%) in optB88-vdW and 0.16 (18%) in RPBE. On average rev-vdW-DF2 put the 7 from the gas 0.56 eV (77%) too low, the 5 splittings on the surface 0.29 eV (31%) too low and the 3 recombinations 0.28 eV (22%) too high. In rev-vdW-DF2, 29 differences between them of over 0.2 eV (0.87 on average) were 58% off, and 86% had the right sign. So rev-vdW-DF2 missed our pass mark (0.2 eV and 25%, with differences under 50% off and 85% right in sign). RPBE met it. Trends between faces are barely tested. No measured case had a halogen, a precursor or a large ligand, or was on Mo or a silicide.", "A random 162 steps were searched again on PET-MAD alone, about three times as hard and from another seed. In rev-vdW-DF2 its top was over 0.1 eV lower (about 14% of a typical barrier) in 24, and that much higher in 11. Only 10 of the lower ones were converged saddles that lead to the products, and those were at most 0.5 eV lower.", "As a test of the program alone, VASP made r²SCAN+rVV10 single points on the same structures for 1099 steps of smaller fragments without spin. Its barriers differed from our DFT code's by a mean 0.004 eV (0.6% of their mean size), and by at most 0.03."], "outcome": "The top is a saddle that was converged on DFT's forces, with a negative curvature along its mode. DFT relaxations from its two sides gave the structures before and after it. Those could stop at 0.05 eV/Å, so either may be a shelf and no true minimum.", "top_above_the_reactants_eV": {"rev-vdW-DF2": 0.28, "r²SCAN+rVV10": 0.34, "optB88-vdW": 0.27, "RPBE": 0.3, "range": "0.07 eV, 24% of their mean size (0.07 eV without RPBE)"}, "reaction_energy_eV": {"rev-vdW-DF2": -0.06, "r²SCAN+rVV10": -0.13, "optB88-vdW": 0.07, "RPBE": -0.03, "range": "0.20 eV, of values near zero (0.20 eV without RPBE)", "signs": "differ"}, "rates": {"about": "By transition-state theory, at kT/h over the highest in free energy of the top and the two sides, with no tunnelling, diffusion or count of equivalent paths. Where two fragments meet, a constant is per site, and is to be multiplied by both coverages. The adsorbate's atoms vibrate harmonically on a rigid slab, with imaginary modes and those under 50 cm⁻¹ raised to that, which understates the entropy of what is loosely bound.", "°C": [200, 300, 400], "forward": {"rev-vdW-DF2_zero_point_change_to_the_top_eV": -0.01, "rev-vdW-DF2_prefactor_over_the_top_at_300_°C_per_s": "3.9e+12", "log10_rate_constant_per_s": {"rev-vdW-DF2": [9.8, 10.3, 10.6], "r²SCAN+rVV10": [9.1, 9.7, 10.2], "optB88-vdW": [9.9, 10.4, 10.7], "RPBE": [9.5, 10.1, 10.5], "range": [0.8, 0.7, 0.5], "range_without_RPBE": [0.8, 0.7, 0.5]}}, "backward": {"rev-vdW-DF2_zero_point_change_to_the_top_eV": 0.01, "rev-vdW-DF2_prefactor_over_the_top_at_300_°C_per_s": "3.7e+12", "log10_rate_constant_per_s": {"rev-vdW-DF2": [8.9, 9.5, 10.0], "r²SCAN+rVV10": [7.5, 8.4, 9.0], "optB88-vdW": [10.3, 10.7, 11.0], "RPBE": [8.9, 9.5, 10.0], "range": [2.8, 2.3, 2.0], "range_without_RPBE": [2.8, 2.3, 2.0]}}}, "in_rev-vdW-DF2": {"apart": {"cyclo[CH(SiCl2)CHCHCHCH]*": "Si to 2 Ni and 1 Si; Cl to 1 Ni; C to 1 Ni (×4)", "Cl*": "Cl to 2 Ni", "cyclo[CH(SiCl)CHCHCHCH]*": "Si to 3 Ni and 3 Si; C to 1 Ni (×4)"}, "along_the_path": {"before": {"eV_against_the_top_on_the_structures_mesh": -0.27, "parting_Si2–Cl3_Å": 2.23, "bonded": "Si to 2 Ni and 1 Si; Cl to 1 Ni; C to 1 Ni (×4)"}, "top": {"eV_against_the_top_on_the_structures_mesh": 0.0, "parting_Si2–Cl3_Å": 3.01, "bonded": "Si to 2 Ni and 1 Si; Cl to 1 Ni; C to 1 Ni (×4)"}, "after": {"eV_against_the_top_on_the_structures_mesh": -0.07, "parting_Si2–Cl3_Å": 3.46, "bonded": "Si to 2 Ni and 1 Si; Cl to 1 Ni and 1 Si; C to 1 Ni (×4)"}}, "at_the_top": {"bonds_to_the_slab_Å": {"Si2–Ni(s)": [2.21, 2.26], "Si2–Si(s)": [2.87], "Cl3–Ni(s)": [2.22], "C6–Ni(s)": [2.14], "C8–Ni(s)": [2.07], "C10–Ni(s)": [2.13], "C12–Ni(s)": [2.15]}, "own_bonds_Å": {"Cl1–Si2": 2.08, "Si2–C4": 1.92, "C4–C6": 1.52, "C6–C8": 1.41, "C8–C10": 1.48, "C4–C12": 1.51, "C10–C12": 1.41}, "bader_charge_e": -0.27, "bader_charges_e": {"Cl1": -0.74, "Si2": 1.69, "Cl3": -0.53, "C4": -0.61, "C6": -0.1, "C8": -0.11, "C10": -0.11, "C12": -0.1}, "work_function_eV": {"clean": 4.95, "with_it": 4.8}, "d_band_centre_of_the_bonded_atoms_when_clean_eV": -1.48, "largest_move_of_a_slab_atom_Å": 0.5, "wavenumbers_cm-1": "67i 65 73 86 119 128 157 232 236 246 261 312 349 413 516 558 670 740 759 775 782 858 884 923 958 976 1041 1047 1070 1145 1231 1316 1351 1406 2872 3088 3096 3105 3121", "structure_Å": "Cl1 0.00 0.00 3.02; Si2 -1.33 0.48 1.49; Cl3 -2.96 -2.00 1.96; C4 -2.67 1.60 2.29; H5 -2.44 1.55 3.38; C6 -4.13 1.23 2.12; H7 -4.52 0.28 2.48; C8 -4.88 2.41 1.95; H9 -5.94 2.53 2.20; C10 -3.95 3.53 1.77; H11 -4.24 4.58 1.84; C12 -2.63 3.05 1.87; H13 -1.76 3.68 2.08; Si(s) -2.72 1.14 -0.93; Ni(s) -0.51 0.75 -0.54; Ni(s) -2.18 -1.09 0.10; Ni(s) -4.87 1.45 0.12; Ni(s) -3.15 3.33 -0.19"}}, "run_times": ["a search for a fragment's poses with the learned potential PET-MAD (85 atoms): 616 s on 16 vCPUs (AMD EPYC).", "a search for a step's saddles with the learned potential PET-MAD (85 atoms): 430 s on 16 vCPUs (AMD EPYC).", "rev-vdW-DF2 search for a saddle and its ends in our DFT code, with the learned potential PET-MAD choosing the steps (85 atoms): 1,620 s on 16 vCPUs (Intel Xeon).", "rev-vdW-DF2 relaxation of a slab in our DFT code (72 atoms): 23 s on 16 vCPUs (AMD EPYC).", "rev-vdW-DF2 single point on a slab in our DFT code, with a search for lower electronic states, 3 runs (72 to 85 atoms): 21 to 266 s each on 16 vCPUs (AMD EPYC, Intel Xeon).", "r²SCAN+rVV10 single point on a slab in our DFT code, with a search for lower electronic states, 2 runs (72 to 85 atoms): 89 to 134 s each on 16 vCPUs (AMD EPYC).", "optB88-vdW single point on a slab in our DFT code, with a search for lower electronic states, 2 runs (72 to 85 atoms): 32 to 52 s each on 16 vCPUs (AMD EPYC).", "RPBE single point on a slab in our DFT code, with a search for lower electronic states, 2 runs (72 to 85 atoms): 26 to 41 s each on 16 vCPUs (AMD EPYC).", "searches for saddles and their ends with a learned potential, and not DFT (85 atoms): 8 s on one shared H100.", "rev-vdW-DF2 force constants of an adsorbate by finite differences in our DFT code, 3 runs (85 atoms): 286 to 620 s each on 16 vCPUs (AMD EPYC, Intel Xeon)."]}